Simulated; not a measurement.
{"formula": "Sr2Au3ZnAl4", "space_group": "P-4m2", "property": "Bader charges", "method": {"name": "r²SCAN, with Bader's analysis of the density", "program": "our DFT code", "known_error": "In our tests on over 100 crystals, our DFT code's and VASP's mean charges of an element differed by 0.01 e in the median, and by about 0.3 e at most, in perchlorates, where our DFT code's match a calculation with all the electrons."}, "notes": ["Sites are numbered by element in the order of the structure's list, and are given only where an element's atoms differ by 0.05 e or more.", "A Bader charge is not an oxidation state: in a salt it's usually smaller, and in an alloy it also counts how the atoms share the space.", "Our own script averages the atoms' charges, and gives any maximum of the density on a bond between two like atoms of a non-metal or metalloid to those atoms.", "Electrons between the atoms, as in an electride, count as an atom's unless the density has a maximum there.", "The values leave out spin–orbit coupling."], "values": {"mean_charges_e": {"Sr": 1.39, "Au": -2.52, "Zn": -0.67, "Al": 1.36}, "charges_of_unlike_sites_e": {"Au1": -2.02, "Au2": -2.77, "Al1": 1.55, "Al2": 1.54, "Al3": 1.17}, "mean_basin_volumes_Å3": {"Sr": 18.7, "Au": 35.4, "Zn": 21.6, "Al": 11.4}}, "structure": {"cell": {"a": 4.429, "c": 10.729}, "sites": [["Sr", "2g", 0, 0.5, 0.2474], ["Au", "1a", 0, 0, 0], ["Au", "2g", 0, 0.5, 0.6292], ["Zn", "1b", 0.5, 0.5, 0], ["Al", "1c", 0.5, 0.5, 0.5], ["Al", "1d", 0, 0, 0.5], ["Al", "2g", 0, 0.5, 0.8709]], "relaxed_in": "r²SCAN", "starting_structure": "a calculated one from the Alexandria database"}, "ground_state": {"method": "r²SCAN", "program": "our DFT code", "energy_above_hull_meV_per_atom": 0, "magnetic_order": "none"}, "run_times": {"this_property": ["Our DFT code, r²SCAN single point with Bader charges (10 atoms, 432 k-points): 40 s on 4 vCPUs (AMD EPYC)."]}}